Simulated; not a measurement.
{"formula": "NaMo3Se3", "space_group": "P6_3/m", "property": "surface energy and work function", "of": {"face": "(1 2 -3 0)", "termination": "Se (out of MoSe), with Se at 0.32 Å, Mo at 1.39 Å, Mo at 1.55 Å, Na at 1.82 Å, Se at 2.45 Å, Mo (out of MoSe) at 2.62 Å and MoSe at 2.91 Å beneath it as cut"}, "method": {"name": "r²SCAN on a slab", "program": "dft"}, "notes": ["The cut isn't flat, but goes round some atoms.", "The cut breaks 17.3 Na–Se (3.24 to 3.52 Å) bonds per nm², for the two new faces together.", "The slab is bare and stoichiometric. A learned potential (PET-OMat) chose its cut and starting positions, from which r²SCAN relaxed it, with its middle held."], "caution": "Some of these results are doubtful; see the notes after them.", "values": {"surface_energy_J_per_m2": null, "work_function_eV": null}, "structure": {"cell": {"a": 8.782, "c": 4.48}, "sites": [["Na", "2c", "1/3", "2/3", 0.25], ["Mo", "6h", 0.0452, 0.1913, 0.25], ["Se", "6h", 0.382, 0.2923, 0.25]], "relaxed_in": "r²SCAN", "starting_structure": "a calculated one from the Materials Project", "slab": {"atoms": 56, "thickness_A": 11.5, "surface_cell": {"a": 4.48, "b": 23.23, "gamma": 90.0}}}, "ground_state": {"method": "r²SCAN", "program": "dft", "energy_above_hull_meV_per_atom": 0, "magnetic_order": "none"}, "notes_on_the_results": {"notes": ["More than 3.5 Å below the face, neighbouring atoms move 0.6 Å against each other as the slab relaxes, so it may no longer be a piece of this crystal. So its figures are unreliable, and none is given as a value.", "The remaining notes are on the crystal's structure and ground state.", "The ground state's bands, in r²SCAN, touch or overlap only slightly, and that functional can close a real gap."], "on_the_method": {"known_error": "None applies, since it gives no value."}}, "run_times": {"this_property": ["The learned potential PET-OMat, first guess at the structure, which DFT may not use (14 atoms): 15 s on 4 vCPUs (AMD EPYC).", "The learned potential PET-OMat, screening and relaxations of candidate slabs, 3 runs (at most 128 atoms): from 70 s (1 face) to 5.9 min (15 faces) on 16 vCPUs (AMD EPYC), summing to 9.2 min.", "r²SCAN relaxation in a fixed cell, 3 runs (cell with vacuum): from 37 s (28 atoms, 45 k-points, 5 steps) to 2.1 min (56 atoms, 18 k-points, 6 steps) on 16 vCPUs (AMD EPYC), summing to 3.8 min.", "r²SCAN single point, 6 runs: from 25 s (14 atoms, 780 k-points) to 1.8 min (56 atoms, 39 k-points, cell with vacuum) on 16 vCPUs, summing to 5.2 min.", "r²SCAN single point with band energies, 2 runs (cell with vacuum): 46 s (28 atoms, 91 k-points, bands at 26 k-points) and 93 s (42 atoms, 52 k-points, bands at 21 k-points) on 16 vCPUs (AMD EPYC).", "Together these used 5.5 vCPU-hours.", "These runs were for 3 cuts of its faces together."]}}